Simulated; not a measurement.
{"fragment": "CHCHO", "formula": "C2H2O", "face": "Mo(111)", "about": "Part of a network of reactions for the thermal atomic layer deposition of Mo on itself. The slab was cut from the crystal at rev-vdW-DF2's lattice (a = 3.149 Å), and is 9.7 Å thick, with its lowest 50% of atoms held. In rev-vdW-DF2 its surface energy is 8% above that of the lowest face that was tried, (110). In rev-vdW-DF2's tests of this slab with Cl, CO and an adatom, a finer k-mesh than the energies' moved an energy of adsorption by up to 0.03 eV (1.5%), a wider cell (where the site was the same) by 0.010 eV (0.6%), and more held layers by 0.06 eV (3.7%), where the percentages are of those energies' mean size.", "method": "Plane-wave PAW DFT. rev-vdW-DF2 made the structures and vibrations, from starts that learned potentials proposed, and r²SCAN+rVV10, optB88-vdW and RPBE are single points on those structures. optB88-vdW is close kin to rev-vdW-DF2, so their agreement shows little, and RPBE has no dispersion, so it binds large fragments too weakly. A star marks what is adsorbed. Each fragment is alone in its cell on a clean face, where a film that grows is crowded and rough. Energies are electronic, with no zero-point energy unless they say so. The slab is Mo84, with its lowest 42 atoms held, in a cell of 1.20 nm² by 25 Å, with a dipole correction. Its k-mesh is 2×2 shifted for structures and 3×3 shifted for energies, which are extrapolated from a Gaussian smearing of 0.2 eV. Each energy had a search for lower electronic states. rev-vdW-DF2's also tested for a magnet, and the other methods have spin only where it found one. Free molecules and solids were relaxed in rev-vdW-DF2 too, in cells and meshes of their own, and each method has one cutoff for them and the slab. Atoms count as bonded within 1.22 times the sum of their covalent radii plus 0.1 Å, and hollows of different stacking aren't told apart. Wavenumbers are with the slab held still, so by the reduced mass the stretch of a bond to one of its atoms is too low, by up to about half where that atom is much the lighter.", "search": "The learned potential PET-MAD relaxed 112 starts, which were made by docking it at random sites. It then tried 64 changes to the lowest. Another learned potential relaxed 144 more starts. DFT relaxed 5 of the proposed structures.", "known_errors": ["Against 9 binding energies of H, O and small molecules on Ru, Rh and Ir, derived from measurements, the mean absolute error was 0.33 eV (29% of the mean size) in rev-vdW-DF2, 0.49 (43%) in r²SCAN+rVV10, 0.33 (29%) in optB88-vdW and 0.29 (25%) in RPBE. In rev-vdW-DF2, all of them were too strong. RPBE's error is mostly that of NH₃ and two alkanes, which it binds too weakly or not at all. In rev-vdW-DF2, 7 differences between them of over 0.2 eV (0.61 on average) were 25% off, and 100% had the right sign. So rev-vdW-DF2 missed our pass mark (0.2 eV and 25%, with differences under 50% off and 85% right in sign). Trends between faces are barely tested. No measured case had a halogen, a precursor or a large ligand, or was on Mo or a compound.", "A random 75 early fragments were searched again, about three times as hard and from another seed. In rev-vdW-DF2 that found a state over 0.1 eV lower (3% of a mean formation energy) in 6 of them, by at most 0.8 eV. The larger ones among them had had about 50 to 65 starts on PET-MAD, where later ones have 112."], "first_starts_that_became_something_else_on_PET-MAD": {"CHCO* + H*": 2}, "formation_energy_eV": {"reaction": "2 CH4(g) + H2O(g) → CHCHO* + 4 H2(g)", "rev-vdW-DF2": 0.95, "r²SCAN+rVV10": 1.13, "optB88-vdW": 0.86, "RPBE": 1.86, "range": "1.00 eV, 83% of their mean size (0.27 eV without RPBE)", "signs": "agree"}, "in_rev-vdW-DF2": {"bonded": "C to 3 Mo; O to 1 Mo", "bonds_to_the_slab_Å": {"C1–Mo(s)": [2.18, 2.55, 2.56], "O5–Mo(s)": [2.03]}, "own_bonds_Å": {"C1–H2": 1.1, "C1–C3": 1.4, "C3–H4": 1.1, "C3–O5": 1.3}, "bader_charge_e": -1.03, "bader_charges_e": {"C1": -0.59, "H2": 0.01, "C3": 0.67, "H4": 0.04, "O5": -1.16}, "work_function_eV": {"clean": 4.27, "with_it": 4.19}, "d_band_centre_of_the_bonded_atoms_when_clean_eV": -0.12, "largest_move_of_a_slab_atom_Å": 0.12, "wavenumbers_cm-1": "83 158 188 222 360 408 661 715 913 1018 1235 1259 1396 2928 2951", "poses_and_their_eV_above_it_on_the_structures_mesh": [["C to 3 Mo; O to 1 Mo", 0.0], ["C to 4 Mo; C to 1 Mo; O to 2 Mo", 0.2], ["C to 3 Mo; O to 2 Mo", 0.32], ["C to 3 Mo; C to 1 Mo; O to 2 Mo", 0.34]], "structure_Å": "C1 0.00 0.00 1.33; H2 0.98 -0.19 1.80; C3 -1.03 0.19 2.25; H4 -0.85 0.16 3.34; O5 -2.27 0.43 1.93; Mo(s) -0.68 0.12 -0.75; Mo(s) 0.17 -2.21 0.06; Mo(s) 0.98 1.98 0.06; Mo(s) -3.19 0.60 0.12"}, "run_times": ["a search for a fragment's poses with the learned potential PET-MAD (89 atoms): 361 s on 16 vCPUs (AMD EPYC).", "relaxations with a learned potential, and not DFT (89 atoms): 20 s on one shared H100.", "rev-vdW-DF2 relaxation of a slab, 6 runs (84 to 89 atoms): 71 to 336 s each on 16 vCPUs (AMD EPYC, Intel Xeon).", "rev-vdW-DF2 single point on a slab, with a search for lower electronic states, 3 runs (84 to 89 atoms): 55 to 929 s each on 16 vCPUs (AMD EPYC, Intel Xeon).", "r²SCAN+rVV10 single point on a slab, with a search for lower electronic states, 2 runs (84 to 89 atoms): 183 to 232 s each on 16 vCPUs (AMD EPYC).", "optB88-vdW single point on a slab, with a search for lower electronic states, 2 runs (84 to 89 atoms): 81 to 185 s each on 16 vCPUs (AMD EPYC, Intel Xeon).", "RPBE single point on a slab, with a search for lower electronic states, 2 runs (84 to 89 atoms): 123 to 168 s each on 16 vCPUs (Intel Xeon).", "rev-vdW-DF2 force constants of an adsorbate by finite differences in the DFT code (89 atoms): 749 s on 16 vCPUs (AMD EPYC)."]}